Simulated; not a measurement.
{"formula": "Ca2Al2SnSi6O18(OH)2·2H2O", "space_group": "P2_1/c", "property": "orbital make-up of the electronic states", "method": {"name": "r²SCAN, with Löwdin's projections of the states", "program": "our DFT code", "known_error": "In our tests on 61 crystals, our DFT code and VASP agreed within 0.05 eV on a centre and 1 point on a share nine times in ten, but another choice of orbitals often changes a share by 10 to 60% of itself, and typically moves a centre by 0.1 eV, or by 0.3 for an early metal's d and 0.7 for a metal's p."}, "notes": ["Our DFT code projects the states on free atoms' orbitals, made orthogonal by Löwdin's method, and our own script averages over energy, so counts and shares are approximate.", "A shell's centre is the mean energy of the middle 80% of its filled states, over all its element's atoms, and its marks are the means around their 10% and 90% points. Its count includes its share of the bonds, so a formally empty shell has one too.", "What a shell has below the lowest energy that is counted, as in the 2s bands of N, O and F, is left out, so its count can be short.", "Energies are from the valence-band top, and states are counted down to −12 eV, or −17 for Sn 5s. A shell may have gaps between its marks, so its centre is a mean and needn't be a level. Weight in a distant band can pull a mark far out, and the centre too.", "The shares of the highest filled and the lowest empty state are means over any states that are degenerate with them. Those within 0.3 eV can differ, since a flatter band nearby can outweigh that state.", "The empty d shell of Ca is projected on for the shares, and not for the counts.", "The d shell of Ca is wide enough to take in part of the neighbours' states, so its weight in the filled states can be too high.", "These states are calculated without spin–orbit coupling, which would split Sn 5p.", "The remaining notes are on the crystal's structure and ground state.", "The gap in r²SCAN is typically 20 to 30% too narrow, by our tests."], "caution": "Some of these results are doubtful; see the notes after them.", "values": {"filled_shells": {"Al 3p": {"electrons_per_atom": 0.7, "centre_eV": -3.59, "lower_mark_eV": -5.9, "upper_mark_eV": -1.5}, "Sn 5s": {"electrons_per_atom": 0.6, "centre_eV": -6.76, "lower_mark_eV": -7.9, "upper_mark_eV": -4.5}, "Sn 5p": {"electrons_per_atom": 0.9, "centre_eV": -4.15, "lower_mark_eV": -6.0, "upper_mark_eV": -2.1}, "H 1s": {"electrons_per_atom": 0.3, "centre_eV": -6.51, "lower_mark_eV": -7.5, "upper_mark_eV": -4.1}, "Si 3p": {"electrons_per_atom": 0.9, "centre_eV": -4.35, "lower_mark_eV": -6.7, "upper_mark_eV": -1.9}, "O 2p": {"electrons_per_atom": 5.2, "centre_eV": -2.67, "lower_mark_eV": -6.3, "upper_mark_eV": -0.7}}, "shares_within_0.3_eV_of_the_valence_band_top_percent": {"O 2p": 98, "Si 3p": 1, "the rest": 1}, "shares_within_0.3_eV_of_the_conduction_band_bottom_percent": {"Sn 5s": 21, "O 2p": 9, "H 1s": 6, "Si 3p": 2, "Al 3p": 2, "Ca 3d": 1, "the rest": 59}, "shares_of_the_highest_filled_state_percent": {"O 2p": 98, "the rest": 1}, "shares_of_the_lowest_empty_state_percent": {"Sn 5s": 18, "O 2p": 7, "H 1s": 6, "Al 3p": 1, "Ca 3d": 1, "Si 3p": 1, "the rest": 66}}, "structure": {"cell": {"a": 7.468, "b": 7.732, "c": 15.802, "beta": 101.2}, "sites": [["Ca", "4e", 0.0018, 0.1867, 0.7991], ["Al", "4e", 0.3159, 0.5257, 0.2295], ["Sn", "2a", 0, 0, 0], ["H", "4e", 0.1663, 0.5268, 0.8787], ["H", "4e", 0.2113, 0.6356, 0.3591], ["H", "4e", 0.2815, 0.0135, 0.3093], ["Si", "4e", 0.2877, 0.6717, 0.0445], ["Si", "4e", 0.3088, 0.1483, 0.1663], ["Si", "4e", 0.3338, 0.216, 0.4923], ["O", "4e", 0.1415, 0.0241, 0.1241], ["O", "4e", 0.1554, 0.007, 0.3184], ["O", "4e", 0.1654, 0.6963, 0.4795], ["O", "4e", 0.162, 0.1701, 0.9459], ["O", "4e", 0.1782, 0.6068, 0.2984], ["O", "4e", 0.2288, 0.6476, 0.1369], ["O", "4e", 0.2357, 0.1875, 0.7143], ["O", "4e", 0.2701, 0.0141, 0.4931], ["O", "4e", 0.4114, 0.223, 0.0912], ["O", "4e", 0.4502, 0.0399, 0.237], ["O", "4e", 0.4964, 0.227, 0.4381]], "relaxed_in": "r²SCAN", "starting_structure": "a measured one from the Crystallography Open Database"}, "ground_state": {"method": "r²SCAN", "program": "our DFT code", "energy_above_hull_meV_per_atom": 0, "magnetic_order": "none"}, "notes_on_the_results": {"notes": ["The rest of the states lies in shells that aren't named, such as most elements' outer s, or in no orbital, as between the atoms. At the conduction-band bottom it is so large that the named shells are a poor description. Most metals' empty p shells aren't projected on, so their neighbours' counts and shares take in part of that weight."]}, "run_times": {"this_property": ["Our DFT code, r²SCAN single point with density of states, 2 runs (78 atoms, 48 k-points, 224-point k-mesh for the density of states): 3.6 to 4.1 min each on 16 vCPUs (AMD EPYC).", "Of these, the runs added for the analysis of the shells (methods run: r²SCAN) used 57 vCPU-minutes.", "Of these, the runs added for the analysis of the band edges (methods run: r²SCAN) used 65 vCPU-minutes.", "A calculation may also rest on runs that weren't added for it."]}}